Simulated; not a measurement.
{"formula": "Ca3AgSn3Bi2", "space_group": "P-62m", "property": "plasma frequency and Fermi velocity", "method": {"name": "r²SCAN+rVV10", "program": "The DFT code and BoltzTraP2 26.3.1", "known_error": "In our tests on 28 metals, its plasma frequencies missed the measured ones by 13% in the median and were mostly too high, most of all in the magnets Fe and FeSn, at 1.7 and 2.6 times the measured."}, "notes": ["BoltzTraP2 interpolated the bands from 450 irreducible k-points. The sums over the Fermi surface are at 300 K, without spin–orbit coupling. The plasma frequency is Drude's, unscreened. All electrons are taken to have one mean free path λ, which isn't calculated. Correlations that make electrons heavier are left out."], "values": {"plasma_frequency_eV": 4.6, "rms_fermi_velocity_1e5_m_per_s": 6.94, "resistivity_times_mean_free_path_1e-16_ohm_m2": 17.3, "lowest_plasma_frequency_eV": 3.99, "highest_plasma_frequency_eV": 4.87, "resistivity_times_mean_free_path_along_best_axis_1e-16_ohm_m2": 15.3, "resistivity_times_mean_free_path_along_worst_axis_1e-16_ohm_m2": 23.5}, "structure": {"cell": {"a": 8.14, "c": 4.416}, "sites": [["Ca", "3f", 0.3915, 0, 0], ["Ag", "1a", 0, 0, 0], ["Sn", "3g", 0.7685, 0, 0.5], ["Bi", "2d", "1/3", "2/3", 0.5]], "relaxed_in": "r²SCAN+rVV10", "starting_structure": "a calculated one from the Alexandria database"}, "ground_state": {"method": "r²SCAN+rVV10", "program": "dft", "energy_above_hull_meV_per_atom": 64, "magnetic_order": "none"}, "notes_on_the_results": {"notes": ["The plasma frequency is 4.87 eV in the ab plane and 3.99 along c, with a root mean square of 4.60. On their own k-mesh, these sums have 0.47 states per eV and atom at the Fermi level.", "The resistivity times λ is 15.3 × 10⁻¹⁶ Ω m² in the ab plane and 23.5 along c, with a harmonic mean of 17.3."]}, "run_times": {"this_property": ["r²SCAN+rVV10 single point with band energies (9 atoms, 225 k-points, bands at 42 k-points): 38 s on 4 vCPUs (Intel Xeon).", "r²SCAN+rVV10 single point with band energies, 6 runs (9 atoms, 225 k-points): from 11 s (bands at 80 k-points) to 23 s (bands at 320 k-points) on 16 vCPUs (AMD EPYC), summing to 1.8 min.", "BoltzTraP2, band interpolation and Boltzmann transport, 4 runs (9 atoms, 6 bands): from 9 s (209 irreducible k-points) to 12 s (42 irreducible k-points) on 4 vCPUs (AMD EPYC), summing to 43 s.", "Together these used 33 vCPU-minutes."]}}